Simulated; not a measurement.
{"formula": "K2BiMoO4(PO4)", "space_group": "Ibca", "property": "band gap under pressure", "method": {"name": "r²SCAN, from cells of slightly less and more volume with the shape and atoms relaxed, at 0 K", "program": "dft", "known_error": "In our tests of r²SCAN on nine mostly stiff crystals without moments, the gap's dE/d ln V was on average 1.0 eV from the measured one and its dE/dP 7 meV per GPa, though a soft crystal's error per GPa can be many times that."}, "notes": ["The slopes leave out spin–orbit coupling, which can change them.", "The remaining notes are on the crystal's structure and ground state.", "With spin–orbit coupling a gap in r²SCAN is usually too narrow, so it needn't be nearer the real one than the gap without."], "caution": "Some of these results are doubtful; see the notes after them.", "structure": {"cell": {"a": 7.055, "b": 12.471, "c": 19.731}, "sites": [["K", "16f", 0.0329, 0.08, 0.1553], ["Bi", "8d", 0.25, 0.3292, 0], ["Mo", "8e", 0, 0.25, 0.3317], ["P", "8d", 0.25, 0.0724, 0], ["O", "16f", 0.0582, 0.1384, 0.7818], ["O", "16f", 0.0811, 0.15, 0.0114], ["O", "16f", 0.2032, 0.2188, 0.3825], ["O", "16f", 0.2227, 0.0005, 0.5619]], "relaxed_in": "r²SCAN", "starting_structure": "a calculated one from the Materials Project"}, "values": {"gap_slope_with_pressure_meV_per_GPa": -35.5, "gap_slope_with_log_volume_eV": 1.86, "least_direct_gap_slope_with_log_volume_eV": null, "hydrostatic_bulk_modulus_GPa": 52.3}, "ground_state": {"method": "r²SCAN", "program": "dft", "energy_above_hull_meV_per_atom": 0, "band_gap_eV": 3.89, "band_gap_with_spin_orbit_eV": 3.63, "magnetic_order": "none"}, "notes_on_the_results": {"notes": ["With 2% less and more volume (steps of 0.02 in ln V), and the shape and atoms relaxed, the pressure changes by +1.10 and −0.99 GPa, which is a bulk modulus of 52.3 GPa. Each 1% of volume changes a by 0.30%, b by 0.25% and c by 0.45%.", "The r²SCAN gap changes by −40 meV when squeezed and by +34 meV when stretched, so dE/d ln V is 1.86 eV and dE/dP is −35.5 meV per GPa.", "The least direct gap changes by −51 meV when squeezed and by +41 meV when stretched. Those make no single slope. The squeezed side alone gives a dE/d ln V of 2.55 eV and the stretched side 2.04, and neither counts as a result.", "The remaining notes are on the crystal's structure and ground state.", "The ground state's band edges weren't searched for again with spin–orbit coupling, so its gap with that may be too wide.", "Without spin–orbit coupling, a wide gap in r²SCAN of an oxide of Bi is typically within about 10% of the measured edge of absorption."]}, "run_times": {"this_property": ["r²SCAN relaxation in a fixed cell, 6 runs (52 atoms, 48 k-points): from 42 s (3 steps) to 94 s (8 steps) on 16 vCPUs (Intel Xeon), summing to 7.4 min.", "r²SCAN single point with band energies, 3 runs (52 atoms, 16 k-points): from 26 s (bands at 25 k-points) to 26 s (bands at 24 k-points) on 16 vCPUs (Intel Xeon), summing to 78 s.", "Together these used 2.3 vCPU-hours."]}}